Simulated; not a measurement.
{"formula": "Mn2SnO4", "space_group": "Imma", "property": "relaxed structure and formation energy", "method": {"name": "r²SCAN+U (U = 1.7 eV on Mn)", "program": "dft", "known_error": "On oxides and halides with a U in our tests, it missed measured formation enthalpies by 0.03 eV per atom and volumes by 1% on average. Its competing phases and elements may have used any of our builds. Put on one zero, their energies agreed within 0.13 meV per atom in nine of ten, but about one magnetic run in fifty ended in another state."}, "notes": ["A learned potential took the relaxation's first steps, and DFT finished it. No distortion of lower symmetry was looked for, except any that an order of spins or orbitals brings, so the crystal may be unstable against one.", "The values with spin–orbit coupling rest on a further run, with no atom moved and the spins started along c. All the others leave it out.", "The hull is built from a list of measured and predicted phases of these elements, in the same method. Most of those were relaxed by a learned potential and then loosely by DFT, which in a few left the potential's cell as it was.", "The energies of the metals with a U, and of O₂, F₂ and Cl₂, each have a shift that is fitted to measured formation enthalpies.", "A label such as Mn1 counts that element's sites, in the structure's order.", "The formation energy is relative to Mn's fitted energy, grey Sn and O₂'s fitted energy.", "The relaxed crystal is itself among the listed phases, one from the Materials Project.", "In our tests on oxides of divalent Mn or Ni, the gap in r²SCAN with a U was mostly too narrow, by up to 1.8 eV.", "r²SCAN+U can choose the wrong magnetic order, or give one to a crystal that really has none."], "caution": "Some of these results are doubtful; see the notes after them.", "structure": {"cell": {"a": 6.212, "b": 6.318, "c": 8.986}, "sites": [["Mn", "4c", 0.25, 0.25, 0.25], ["Mn", "4e", 0, 0.25, 0.6401], ["Sn", "4a", 0, 0, 0], ["O", "8h", 0, 0.0138, 0.2268], ["O", "8i", 0.2257, 0.25, 0.0011]], "relaxed_in": "r²SCAN+U (U = 1.7 eV on Mn)", "before_relaxation": {"source": "a calculated one from the Alexandria database", "space_group": "Imma", "cell": {"a": 6.315, "b": 6.423, "c": 9.091}, "sites": [["Mn", "4c", 0.25, 0.25, 0.25], ["Mn", "4e", 0, 0.25, 0.6399], ["Sn", "4a", 0, 0, 0], ["O", "8h", 0, 0.0155, 0.2271], ["O", "8i", 0.2262, 0.25, 0.0008]]}}, "values": {"formation_energy_eV_per_atom": -1.989, "energy_above_hull_meV_per_atom": 0, "band_gap_eV": 0.4, "gap_is_direct": false, "least_direct_gap_eV": 0.74, "density_g_per_cm3": 5.51, "volume_Å3_per_atom": 12.6, "magnetic_order": "ferrimagnetic", "kind_of_order_is_decided_in_this_method": true, "net_moment_μB_per_formula_unit": 0.0, "formation_energy_with_spin_orbit_eV_per_atom": -1.986, "band_gap_with_spin_orbit_eV": 0.4, "dimensions_of_bonding": 3, "is_polar": false, "nearest_neighbours_Å": {"Sn–O": 2.04, "Mn–O": 2.05}, "neighbours": {"Mn1": "6 O (4 at 2.16 and 2 at 2.24 Å) [MnO₆ octahedron, angles 82 to 98°]", "Mn2": "4 O (2 at 2.05 and 2 at 2.13 Å) [MnO₄ tetrahedron]", "Sn": "6 O (2 at 2.04 and 4 at 2.11 Å) [SnO₆ octahedron, angles 83 to 97°]", "O1": "1 Sn at 2.04 Å and 3 Mn (1 at 2.05 and 2 at 2.16 Å)", "O2": "2 Sn at 2.11 Å and 2 Mn at 2.13 and 2.24 Å"}, "shortest_distances_of_other_pairs_Å": {"Mn–Mn": 3.11, "Mn–Sn": 3.15, "Sn–Sn": 3.16}, "lowest_mixture_of_other_formulas": [{"formula": "MnSnO3", "space_group": "R-3", "share_of_atoms": 0.714, "formation_energy_eV_per_atom": -1.981, "structure_is_from": "the Materials Project"}, {"formula": "MnO", "space_group": "Fm-3m", "share_of_atoms": 0.286, "formation_energy_eV_per_atom": -1.97, "structure_is_from": "the Materials Project"}], "energy_above_that_mixture_meV_per_atom": -11}, "measured": ["Measured on Mn2SnO4 (spinel, Fd-3m): saturation moment per atom 0.05 μB (0 K).", "Measured on Mn2SnO4 (inverse spinel, Fd-3m): saturation moment per atom 0.0529 μB (low temperature, canted spins).", "Measured on Mn2SnO4 (spinel, Fd-3m): saturation moment per atom 0.0543 μB (magnetisation)."], "notes_on_the_results": {"notes": ["Through its 6 O, Mn1 shares edges with 2 Mn and 4 Sn, and corners with 6 Mn (Mn–O–Mn 120 to 123°). Through its 4 O, Mn2 shares corners with 6 Mn (Mn–O–Mn 120 to 123°) and 6 Sn. Through its 6 O, Sn shares edges with 4 Mn and 2 Sn, and corners with 6 Mn.", "Learned potentials relaxed some other structures of this formula and put them higher, and DFT didn't calculate them. The nearest is in space group Pnma, and is estimated to lie about 170 meV per atom higher.", "Occupations of the d shells' natural orbitals, out of 1 for each spin, with U = 1.7 eV on Mn: Mn1, majority 1.00 × 3, 0.99 × 2 and minority 0.11, 0.09, 0.04, 0.02 × 2; Mn2, majority 1.00 × 2, 0.99 × 3 and minority 0.08, 0.06 × 2, 0.03 × 2.", "The electrons with a U may settle in several states, and this is the lowest that a search found in this cell.", "The band gap runs from the top of the valence bands at Γ in the spin of the positive moments to the bottom of the conduction bands at Γ in the other. The least direct gap within one spin lies at Γ."]}, "run_times": {"relaxation_and_ground_state": ["The learned potential PET-OMat, first guess at the structure, which DFT may not use (14 atoms): 7 s on 4 vCPUs (Intel Xeon).", "r²SCAN+U single point, 13 runs (spin-polarised): from 12 s (14 atoms, 4×4×4 k-mesh, light settings) to 28 s (28 atoms, 36 k-points, light settings) on 4 vCPUs (AMD EPYC), summing to 3.4 min.", "r²SCAN+U single point, 9 runs (spin-polarised): from 7 s (28 atoms, 32 k-points, light settings) to 31 s (28 atoms, 108 k-points) on 16 vCPUs (AMD EPYC), summing to 2.0 min.", "r²SCAN+U search for the lowest filling of the orbitals, 2 runs (14 atoms, 16 k-points, spin-polarised, light settings): 12 to 20 s each on 4 vCPUs (AMD EPYC).", "r²SCAN+U relaxation, 3 runs (spin-polarised): from 18 s (14 atoms, 5×5×5 k-mesh, 6 steps) to 39 s (28 atoms, 64 k-points, 5 steps) on 16 vCPUs (AMD EPYC), summing to 80 s.", "r²SCAN+U single point with band energies, 2 runs (14 atoms, 6×6×6 k-mesh, spin-polarised): 9 s (bands at 4 k-points) and 15 s (bands at 153 k-points) on 16 vCPUs (AMD EPYC).", "r²SCAN+U single point with band energies (14 atoms, 4×4×4 k-mesh, bands at 12 k-points, spin-polarised): 23 s on 4 vCPUs (AMD EPYC).", "r²SCAN+U+SOC single point with band energies (14 atoms, 4×4×4 k-mesh, bands at 12 k-points): 49 s on 16 vCPUs (AMD EPYC).", "Together these used 90 vCPU-minutes."]}}